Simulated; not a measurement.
{"formula": "Ca2LaAgS4", "space_group": "P2/m", "property": "phonon spectrum", "method": {"name": "harmonic phonons by finite displacements in r²SCAN", "program": "Our DFT code for the forces and phonopy 4.13 for the interpolation, with our own scripts for the force constants and sums", "known_error": "In our tests of r²SCAN, 11 of 136 crystals with a measured structure had an imaginary mode, and in 7 crystals whose lowest mode was at 20i to 73i cm⁻¹, VASP's lay within 9 cm⁻¹ of it."}, "notes": ["The force constants are from frozen waves at 10 distinct wavevectors, on a superlattice that is at least 16 Å across.", "The LO–TO splitting is from Born charges and ε∞ found by perturbation theory in our DFT code with r²SCAN.", "The optical frequencies at Γ are without the shift of the longitudinal modes.", "The zone's boundary is listed only where a wave doubles the cell.", "The dispersion's lines are in the reciprocal axes of the conventional cell, and run from Γ up to the wave that doubles the primitive cell. A point with * is interpolated, which is least sure for the lowest branches, and can make a real mode imaginary. At ζ = 0 the longitudinal modes have their shift for that direction.", "A negative frequency is an imaginary one.", "Wavevectors q are in the reciprocal axes of the conventional cell.", "The remaining notes are on the crystal's structure and ground state.", "r²SCAN puts Cu's and Ag's filled d levels too high, so such a compound's gap is typically 0.6 to 1.1 eV too narrow, and can close."], "caution": "Some of these results are doubtful; see the notes after them.", "values": {"has_imaginary_modes": true, "most_imaginary_frequency_cm-1": -26, "most_imaginary_at": "Γ", "highest_frequency_cm-1": 339, "optical_frequencies_at_gamma_cm-1": [-26, 20, 36, 82, 98, 134, 141, 142, 151, 165, 195, 203, 219, 220, 224, 225, 232, 239, 248, 262, 294], "highest_longitudinal_frequency_at_gamma_cm-1": 339, "frequencies_at_zone_boundary_cm-1": {"q = (0, 0, 1/2)": [-22, 22, 35, 64, 69, 71, 85, 113, 131, 148, 150, 154, 169, 187, 194, 208, 218, 227, 232, 235, 238, 261, 296, 336], "q = (1/2, 0, 1/2)": [-22, 23, 35, 40, 57, 89, 98, 103, 124, 143, 149, 158, 187, 196, 206, 222, 223, 224, 234, 235, 240, 250, 279, 306], "q = (1/2, 0, 0)": [-22, 31, 34, 54, 54, 91, 92, 121, 133, 145, 146, 156, 169, 184, 193, 207, 219, 230, 232, 235, 246, 246, 308, 316], "q = (1/2, 1/2, 1/2)": [-18, 30, 31, 58, 91, 95, 125, 132, 135, 150, 152, 153, 193, 203, 205, 217, 218, 232, 237, 240, 241, 244, 260, 296], "q = (0, 1/2, 0)": [-18, 32, 36, 70, 96, 124, 129, 132, 151, 155, 169, 178, 186, 201, 210, 219, 220, 232, 234, 238, 243, 246, 255, 284], "q = (1/2, 1/2, 0)": [-18, 31, 32, 79, 100, 107, 124, 136, 154, 155, 169, 180, 184, 196, 210, 215, 218, 220, 223, 236, 239, 259, 260, 287], "q = (0, 1/2, 1/2)": [-17, 32, 35, 76, 92, 104, 141, 146, 156, 156, 171, 176, 183, 192, 208, 209, 217, 221, 226, 238, 241, 254, 262, 286]}, "dispersion_cm-1": {"(ζ, 0, 0)": {"ζ = 0": [-26, 0, 0, 0, 31, 37, 89, 98, 134, 141, 142, 151, 173, 195, 206, 219, 220, 225, 232, 239, 243, 262, 294, 319], "ζ = 1/8*": [-24, 17, 18, 26, 36, 41, 93, 97, 131, 139, 145, 154, 173, 195, 206, 217, 219, 224, 228, 240, 245, 259, 297, 319], "ζ = 1/4*": [-23, 26, 32, 36, 43, 65, 95, 103, 126, 139, 150, 157, 173, 194, 199, 212, 220, 220, 232, 238, 246, 254, 303, 317], "ζ = 3/8*": [-22, 30, 33, 49, 51, 85, 93, 119, 122, 142, 153, 154, 176, 185, 193, 209, 219, 225, 234, 235, 246, 249, 307, 316], "ζ = 1/2": [-22, 31, 34, 54, 54, 91, 92, 121, 133, 145, 146, 156, 169, 184, 193, 207, 219, 230, 232, 235, 246, 246, 308, 316]}, "(0, ζ, 0)": {"ζ = 0": [-12, 0, 0, 0, 20, 36, 82, 109, 134, 141, 142, 151, 165, 203, 211, 219, 220, 224, 232, 239, 248, 262, 294, 318], "ζ = 1/8*": [11, 12, 23, 35, 40, 57, 81, 117, 141, 143, 154, 155, 164, 200, 216, 216, 220, 222, 230, 237, 246, 259, 289, 316], "ζ = 1/4*": [-9, 26, 30, 56, 64, 88, 102, 131, 143, 157, 162, 175, 178, 190, 206, 214, 219, 224, 233, 234, 241, 253, 278, 309], "ζ = 3/8*": [-16, 32, 34, 68, 88, 105, 120, 145, 152, 153, 165, 181, 185, 196, 205, 217, 220, 229, 233, 235, 238, 248, 265, 295], "ζ = 1/2": [-18, 32, 36, 70, 96, 124, 129, 132, 151, 155, 169, 178, 186, 201, 210, 219, 220, 232, 234, 238, 243, 246, 255, 284]}, "(0, 0, ζ)": {"ζ = 0": [-26, 0, 0, 0, 24, 37, 82, 98, 134, 142, 151, 154, 171, 195, 208, 219, 220, 225, 230, 239, 240, 261, 294, 333], "ζ = 1/8*": [-24, 15, 20, 26, 32, 42, 83, 96, 133, 144, 150, 157, 170, 195, 204, 216, 220, 228, 228, 237, 242, 260, 294, 333], "ζ = 1/4*": [-23, 20, 33, 40, 45, 70, 85, 90, 132, 147, 151, 163, 167, 194, 196, 212, 219, 227, 232, 235, 241, 260, 295, 334], "ζ = 3/8*": [-22, 22, 34, 57, 58, 81, 85, 98, 131, 149, 152, 158, 168, 189, 194, 209, 218, 227, 234, 234, 239, 261, 296, 335], "ζ = 1/2": [-22, 22, 35, 64, 69, 71, 85, 113, 131, 148, 150, 154, 169, 187, 194, 208, 218, 227, 232, 235, 238, 261, 296, 336]}}, "density_of_states": {"bin_width_cm-1": 20, "percent_of_modes": [2, 8, 2, 5, 6, 4, 5, 9, 7, 8, 11, 15, 7, 2, 3, 2, 0], "percent_imaginary": 3.3}, "mean_frequency_cm-1": null, "zero_point_energy_meV_per_atom": null, "vibrational_entropy_J_per_K_mol_atoms": null, "isochoric_heat_capacity_J_per_K_mol_atoms": null}, "structure": {"cell": {"a": 6.871, "b": 4.11, "c": 7.081, "beta": 109.26}, "sites": [["Ag", "1a", 0, 0, 0], ["Ca", "1f", 0, 0.5, 0.5], ["Ca", "1g", 0.5, 0, 0.5], ["La", "1e", 0.5, 0.5, 0], ["S", "2m", 0.2494, 0, 0.7441], ["S", "2n", 0.253, 0.5, 0.2553]], "relaxed_in": "r²SCAN", "starting_structure": "a calculated one from the Alexandria database"}, "ground_state": {"method": "r²SCAN", "program": "our DFT code", "energy_above_hull_meV_per_atom": 80, "magnetic_order": "none"}, "notes_on_the_results": {"notes": ["There are imaginary modes at 8 of the 10 wavevectors that were calculated. The lowest calculated mode is 26i cm⁻¹ at Γ. It has 76% of its kinetic energy on Ag, and moves the atoms mostly along b. Ag moves furthest. So the crystal would distort at 0 K, unless zero-point motion prevents it. Heat can make such a structure stable, which harmonic phonons can't show.", "The sums over the modes don't count as values, since they need every mode to be real. With every imaginary mode, which is 3.3% of all, taken as a real one of the same size, the sums over the zone give a mean frequency of 164 cm⁻¹, a zero-point energy of 30.5 meV per atom, and at 298 K an entropy of 37.2 and a heat capacity of 23.4 J/(K·mol of atoms)."]}, "run_times": {"this_property": ["Our DFT code, r²SCAN single point, 25 runs (8 atoms, 128 k-points): 29 to 53 s each on 4 vCPUs (Intel Xeon), summing to 19 min.", "Our DFT code, r²SCAN single point, 77 runs: from 15 s (16 atoms, 4×4×4 k-mesh) to 82 s (32 atoms, 32 k-points) on 16 vCPUs (Intel Xeon), summing to 38 min.", "Our DFT code, r²SCAN DFPT permittivity and Born charges with their ground state (8 atoms, 80 k-points, further k-points of its own for the field's response): 24 s on 16 vCPUs (Intel Xeon).", "phonopy, phonon spectrum and thermal properties from given force constants (8 atoms): 2 s on 4 vCPUs (AMD EPYC).", "phonopy, phonon density of states from given force constants (8 atoms): 2 s on 4 vCPUs (AMD EPYC).", "phonopy, phonon dispersion from given force constants (8 atoms): 2 s on 4 vCPUs (AMD EPYC).", "Together these used 12 vCPU-hours."]}}